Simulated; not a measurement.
{"material": "amorphous B₀.₉Al₀.₁O₁.₅ on 4H-SiC", "family": "amorphous insulators on GaN and silicon carbide", "design": {"channel": "4H-SiC", "host": "B", "guest": "Al", "share": 0.1, "nitrogen": 0}, "what": "one periodic stack of amorphous B₀.₉Al₀.₁O₁.₅ and 4H-SiC(0001), with two interfaces", "formula": "Al5B45C120H24O87Si120", "method": "Quenched from the melt with the learned potential PET-MAD, and partly relaxed in r²SCAN with the channel's inner planes held. The barriers use this stack's line-up, HSE06 edges for the channel, and dielectric-dependent PBE0 edges for the vibrating glass. The channel is two mirrored halves, whose backs are capped with hydrogen and face each other across a gap.", "check_against_measurements": {"summary": "Barriers for holes were compared with 18 photoemission values from three groups, mostly of simple oxides on GaN. A change of insulator within one group's values was 0.63 eV off, against 1.03 eV for predicting no change, but among the metal oxides alone it was hardly better than predicting no change. Barriers for electrons failed the same check (1.6 eV off, no better than no change), and oxynitrides, the interface's own dipole and the other properties are unchecked.", "properties": {"barrier for holes": {"bar": "missed, with an error in a change of 0.63 eV, where 0.5 was allowed and predicting no change gives 1.03", "least_change_taken_as_resolved": "0.65 eV"}}, "failed": {"barrier for electrons": "an error in a change of 1.63 eV, against a bar of 0.50 and 1.60 for predicting no change"}}, "known_limit": "Against 12 measured cases on GaN and SiC, ten of this method's conduction edges were within about 0.8 eV, as often high as low. MgO's was about 3 eV too low, and that of an oxide of Al and Ti 1.5 eV too high. So a change in the barrier for electrons between insulators was no better than predicting none.", "caveats": ["By our own rule, a cell is partly crystallised if its cations' strongest Bragg peak is over half a perfect crystal's. Glassy ones have 0.15 to 0.4 of it, and some lie between.", "The hybrid's gaps of these glasses can miss those of real films by about 2 eV either way. Silica's is 9.9 eV against a measured 8.9 (Afanas'ev and Stesmans, 2000), and MgO's barriers on GaN are 2.3 eV for holes and 0.1 for electrons, against a measured 1.2 and 2.8 (Supardan and colleagues, 2019)."], "quench_ps": 13.8, "partly_crystallised": false, "strongest_bragg_peak_of_the_cations": 0.195, "barriers_ev": {"electrons": 2.314, "holes": 4.58}, "r2scan_gap_at_one_k_point_ev": 2.284, "largest_force_left_ev_angstrom": 0.391, "structure_from_learned_potential": {"lattice_angstrom": [[9.228, 5.328, 0.0], [-9.228, 5.328, 0.0], [0.0, 0.0, 47.38]], "sites_fractional": [["Si", 0.0008, 0.5073, 0.5782], ["Si", 0.163, 0.8289, 0.5792], ["Si", 0.9957, 0.005, 0.5778], ["Si", 0.1702, 0.3416, 0.577], ["Si", 0.3325, 0.6638, 0.5775], ["Si", 0.3308, 0.1709, 0.5808], ["Si", 0.5045, 0.5007, 0.5766], ["Si", 0.6622, 0.8344, 0.5789], ["Si", 0.5027, 0.0059, 0.5796], ["Si", 0.6733, 0.3331, 0.5783], ["Si", 0.8253, 0.6653, 0.5778], ["Si", 0.8346, 0.1671, 0.5763], ["C", 0.1681, 0.668, 0.5643], ["C", 0.3302, 0.0013, 0.5677], ["C", 0.1659, 0.1702, 0.5656], ["C", 0.3377, 0.5014, 0.5637], ["C", 0.497, 0.835, 0.566], ["C", 0.5012, 0.3308, 0.5659], ["C", 0.6651, 0.6707, 0.5639], ["C", 0.8291, 0.9986, 0.5642], ["C", 0.6687, 0.1666, 0.5639], ["C", 0.834, 0.504, 0.5646], ["C", 0.9973, 0.835, 0.5667], ["C", 0.0003, 0.3381, 0.5653], ["Si", 0.167, 0.6671, 0.525], ["Si", 0.3327, 0.0004, 0.5264], ["Si", 0.1671, 0.1673, 0.5255], ["Si", 0.3343, 0.5003, 0.5246], ["Si", 0.4995, 0.8338, 0.5257], ["Si", 0.4998, 0.3321, 0.5257], ["Si", 0.6665, 0.6678, 0.5247], ["Si", 0.832, 0.9991, 0.5248], ["Si", 0.6668, 0.1664, 0.5249], ["Si", 0.8334, 0.5006, 0.5251], ["Si", 0.9994, 0.8335, 0.5258], ["Si", 0.9999, 0.3346, 0.5251], ["C", 0.1667, 0.5, 0.5121], ["C", 0.3333, 0.8333, 0.5121], ["C", 0.1667, 1.0, 0.5121], ["C", 0.3333, 0.3333, 0.5121], ["C", 0.5, 0.6667, 0.5121], ["C", 0.5, 0.1667, 0.5121], ["C", 0.6667, 0.5, 0.5121], ["C", 0.8333, 0.8333, 0.5121], ["C", 0.6667, 1.0, 0.5121], ["C", 0.8333, 0.3333, 0.5121], ["C", 0.0, 0.6667, 0.5121], ["C", 0.0, 0.1667, 0.5121], ["Si", 0.1667, 0.5, 0.4721], ["Si", 0.3333, 0.8333, 0.4721], ["Si", 0.1667, 1.0, 0.4721], ["Si", 0.3333, 0.3333, 0.4721], ["Si", 0.5, 0.6667, 0.4721], ["Si", 0.5, 0.1667, 0.4721], ["Si", 0.6667, 0.5, 0.4721], ["Si", 0.8333, 0.8333, 0.4721], ["Si", 0.6667, 1.0, 0.4721], ["Si", 0.8333, 0.3333, 0.4721], ["Si", 0.0, 0.6667, 0.4721], ["Si", 0.0, 0.1667, 0.4721], ["C", 0.1667, 0.6667, 0.4588], ["C", 0.3333, 0.0, 0.4588], ["C", 0.1667, 0.1667, 0.4588], ["C", 0.3333, 0.5, 0.4588], ["C", 0.5, 0.8333, 0.4588], ["C", 0.5, 0.3333, 0.4588], ["C", 0.6667, 0.6667, 0.4588], ["C", 0.8333, 0.0, 0.4588], ["C", 0.6667, 0.1667, 0.4588], ["C", 0.8333, 0.5, 0.4588], ["C", 0.0, 0.8333, 0.4588], ["C", 0.0, 0.3333, 0.4588], ["Si", 0.1667, 0.6667, 0.419], ["Si", 0.3333, 0.0, 0.419], ["Si", 0.1667, 0.1667, 0.419], ["Si", 0.3333, 0.5, 0.419], ["Si", 0.5, 0.8333, 0.419], ["Si", 0.5, 0.3333, 0.419], ["Si", 0.6667, 0.6667, 0.419], ["Si", 0.8333, 0.0, 0.419], ["Si", 0.6667, 0.1667, 0.419], ["Si", 0.8333, 0.5, 0.419], ["Si", 0.0, 0.8333, 0.419], ["Si", 0.0, 0.3333, 0.419], ["C", 1.0, 0.5, 0.4058], ["C", 0.1667, 0.8333, 0.4058], ["C", 0.0, 0.0, 0.4058], ["C", 0.1667, 0.3333, 0.4058], ["C", 0.3333, 0.6667, 0.4058], ["C", 0.3333, 0.1667, 0.4058], ["C", 0.5, 0.5, 0.4058], ["C", 0.6667, 0.8333, 0.4058], ["C", 0.5, 1.0, 0.4058], ["C", 0.6667, 0.3333, 0.4058], ["C", 0.8333, 0.6667, 0.4058], ["C", 0.8333, 0.1667, 0.4058], ["Si", 1.0, 0.5, 0.3658], ["Si", 0.1667, 0.8333, 0.3658], ["Si", 0.0, 0.0, 0.3658], ["Si", 0.1667, 0.3333, 0.3658], ["Si", 0.3333, 0.6667, 0.3658], ["Si", 0.3333, 0.1667, 0.3658], ["Si", 0.5, 0.5, 0.3658], ["Si", 0.6667, 0.8333, 0.3658], ["Si", 0.5, 1.0, 0.3658], ["Si", 0.6667, 0.3333, 0.3658], ["Si", 0.8333, 0.6667, 0.3658], ["Si", 0.8333, 0.1667, 0.3658], ["C", 0.1667, 0.6667, 0.3525], ["C", 0.3333, 0.0, 0.3525], ["C", 0.1667, 0.1667, 0.3525], ["C", 0.3333, 0.5, 0.3525], ["C", 0.5, 0.8333, 0.3525], ["C", 0.5, 0.3333, 0.3525], ["C", 0.6667, 0.6667, 0.3525], ["C", 0.8333, 0.0, 0.3525], ["C", 0.6667, 0.1667, 0.3525], ["C", 0.8333, 0.5, 0.3525], ["C", 0.0, 0.8333, 0.3525], ["C", 0.0, 0.3333, 0.3525], ["H", 0.1667, 0.6667, 0.3299], ["H", 0.3333, 0.0, 0.3299], ["H", 0.1667, 0.1667, 0.3299], ["H", 0.3333, 0.5, 0.3299], ["H", 0.5, 0.8333, 0.3299], ["H", 0.5, 0.3333, 0.3299], ["H", 0.6667, 0.6667, 0.3299], ["H", 0.8333, 0.0, 0.3299], ["H", 0.6667, 0.1667, 0.3299], ["H", 0.8333, 0.5, 0.3299], ["H", 0.0, 0.8333, 0.3299], ["H", 0.0, 0.3333, 0.3299], ["Si", 0.9931, 0.5026, 0.9985], ["Si", 0.1656, 0.842, 0.9978], ["Si", 0.9951, 0.0025, 0.0009], ["Si", 0.1608, 0.326, 0.9981], ["Si", 0.3333, 0.6689, 0.9998], ["Si", 0.3363, 0.1683, 0.0012], ["Si", 0.4968, 0.4982, 0.9997], ["Si", 0.6577, 0.8287, 0.0], ["Si", 0.5031, 0.0033, 0.0005], ["Si", 0.6635, 0.3341, 0.0011], ["Si", 0.8326, 0.6649, 0.0003], ["Si", 0.8231, 0.1643, 0.999], ["C", 0.164, 0.6696, 0.0109], ["C", 0.3343, 0.0006, 0.0131], ["C", 0.1663, 0.1658, 0.0137], ["C", 0.3276, 0.4975, 0.012], ["C", 0.4968, 0.834, 0.0142], ["C", 0.4979, 0.3344, 0.0146], ["C", 0.6648, 0.6658, 0.0128], ["C", 0.8257, 0.9984, 0.0128], ["C", 0.6648, 0.1688, 0.0145], ["C", 0.8308, 0.4996, 0.0143], ["C", 0.9973, 0.8351, 0.0128], ["C", 0.9957, 0.333, 0.0107], ["Si", 0.1661, 0.6674, 0.0521], ["Si", 0.3334, 0.9998, 0.053], ["Si", 0.1671, 0.1669, 0.0532], ["Si", 0.3319, 0.499, 0.0524], ["Si", 0.4995, 0.8336, 0.0534], ["Si", 0.4996, 0.3336, 0.0536], ["Si", 0.6665, 0.6665, 0.0528], ["Si", 0.8315, 0.9996, 0.0528], ["Si", 0.6666, 0.1671, 0.0535], ["Si", 0.833, 0.4998, 0.0534], ["Si", 0.9998, 0.8336, 0.0528], ["Si", 0.9992, 0.3334, 0.052], ["C", 0.1667, 0.5, 0.0663], ["C", 0.3333, 0.8333, 0.0663], ["C", 0.1667, 1.0, 0.0663], ["C", 0.3333, 0.3333, 0.0663], ["C", 0.5, 0.6667, 0.0663], ["C", 0.5, 0.1667, 0.0663], ["C", 0.6667, 0.5, 0.0663], ["C", 0.8333, 0.8333, 0.0663], ["C", 0.6667, 1.0, 0.0663], ["C", 0.8333, 0.3333, 0.0663], ["C", 0.0, 0.6667, 0.0663], ["C", 0.0, 0.1667, 0.0663], ["Si", 0.1667, 0.5, 0.1063], ["Si", 0.3333, 0.8333, 0.1063], ["Si", 0.1667, 1.0, 0.1063], ["Si", 0.3333, 0.3333, 0.1063], ["Si", 0.5, 0.6667, 0.1063], ["Si", 0.5, 0.1667, 0.1063], ["Si", 0.6667, 0.5, 0.1063], ["Si", 0.8333, 0.8333, 0.1063], ["Si", 0.6667, 1.0, 0.1063], ["Si", 0.8333, 0.3333, 0.1063], ["Si", 0.0, 0.6667, 0.1063], ["Si", 0.0, 0.1667, 0.1063], ["C", 0.1667, 0.6667, 0.1196], ["C", 0.3333, 0.0, 0.1196], ["C", 0.1667, 0.1667, 0.1196], ["C", 0.3333, 0.5, 0.1196], ["C", 0.5, 0.8333, 0.1196], ["C", 0.5, 0.3333, 0.1196], ["C", 0.6667, 0.6667, 0.1196], ["C", 0.8333, 0.0, 0.1196], ["C", 0.6667, 0.1667, 0.1196], ["C", 0.8333, 0.5, 0.1196], ["C", 0.0, 0.8333, 0.1196], ["C", 0.0, 0.3333, 0.1196], ["Si", 0.1667, 0.6667, 0.1594], ["Si", 0.3333, 0.0, 0.1594], ["Si", 0.1667, 0.1667, 0.1594], ["Si", 0.3333, 0.5, 0.1594], ["Si", 0.5, 0.8333, 0.1594], ["Si", 0.5, 0.3333, 0.1594], ["Si", 0.6667, 0.6667, 0.1594], ["Si", 0.8333, 0.0, 0.1594], ["Si", 0.6667, 0.1667, 0.1594], ["Si", 0.8333, 0.5, 0.1594], ["Si", 0.0, 0.8333, 0.1594], ["Si", 0.0, 0.3333, 0.1594], ["C", 1.0, 0.5, 0.1726], ["C", 0.1667, 0.8333, 0.1726], ["C", 0.0, 0.0, 0.1726], ["C", 0.1667, 0.3333, 0.1726], ["C", 0.3333, 0.6667, 0.1726], ["C", 0.3333, 0.1667, 0.1726], ["C", 0.5, 0.5, 0.1726], ["C", 0.6667, 0.8333, 0.1726], ["C", 0.5, 1.0, 0.1726], ["C", 0.6667, 0.3333, 0.1726], ["C", 0.8333, 0.6667, 0.1726], ["C", 0.8333, 0.1667, 0.1726], ["Si", 1.0, 0.5, 0.2126], ["Si", 0.1667, 0.8333, 0.2126], ["Si", 0.0, 0.0, 0.2126], ["Si", 0.1667, 0.3333, 0.2126], ["Si", 0.3333, 0.6667, 0.2126], ["Si", 0.3333, 0.1667, 0.2126], ["Si", 0.5, 0.5, 0.2126], ["Si", 0.6667, 0.8333, 0.2126], ["Si", 0.5, 1.0, 0.2126], ["Si", 0.6667, 0.3333, 0.2126], ["Si", 0.8333, 0.6667, 0.2126], ["Si", 0.8333, 0.1667, 0.2126], ["C", 0.1667, 0.6667, 0.2259], ["C", 0.3333, 0.0, 0.2259], ["C", 0.1667, 0.1667, 0.2259], ["C", 0.3333, 0.5, 0.2259], ["C", 0.5, 0.8333, 0.2259], ["C", 0.5, 0.3333, 0.2259], ["C", 0.6667, 0.6667, 0.2259], ["C", 0.8333, 0.0, 0.2259], ["C", 0.6667, 0.1667, 0.2259], ["C", 0.8333, 0.5, 0.2259], ["C", 0.0, 0.8333, 0.2259], ["C", 0.0, 0.3333, 0.2259], ["H", 0.1667, 0.6667, 0.2485], ["H", 0.3333, 0.0, 0.2485], ["H", 0.1667, 0.1667, 0.2485], ["H", 0.3333, 0.5, 0.2485], ["H", 0.5, 0.8333, 0.2485], ["H", 0.5, 0.3333, 0.2485], ["H", 0.6667, 0.6667, 0.2485], ["H", 0.8333, 0.0, 0.2485], ["H", 0.6667, 0.1667, 0.2485], ["H", 0.8333, 0.5, 0.2485], ["H", 0.0, 0.8333, 0.2485], ["H", 0.0, 0.3333, 0.2485], ["B", 0.4741, 0.3739, 0.7575], ["B", 0.6909, 0.414, 0.7289], ["Al", 0.234, 0.0258, 0.9419], ["O", 0.8545, 0.7188, 0.8086], ["B", 0.0227, 0.2727, 0.704], ["O", 0.4527, 0.9741, 0.6727], ["O", 0.3187, 0.0867, 0.6594], ["O", 0.1518, 0.6663, 0.8543], ["O", 0.9922, 0.8864, 0.7194], ["O", 0.5283, 0.0176, 0.9659], ["O", 0.9963, 0.0272, 0.9671], ["O", 0.6149, 0.3377, 0.705], ["B", 0.3943, 0.9037, 0.7415], ["B", 0.6578, 0.0988, 0.9513], ["B", 0.2297, 0.373, 0.6681], ["Al", 0.4521, 0.2807, 0.8298], ["B", 0.5597, 0.3954, 0.8903], ["O", 0.4989, 0.3445, 0.9146], ["O", 0.6437, 0.6718, 0.6479], ["O", 0.7002, 0.4738, 0.8822], ["B", 0.6797, 0.2897, 0.7961], ["O", 0.2624, 0.2707, 0.659], ["B", 0.9506, 0.4515, 0.723], ["O", 0.5658, 0.9139, 0.7919], ["B", 0.6127, 0.9294, 0.819], ["O", 0.4951, 0.4839, 0.9658], ["O", 0.6007, 0.183, 0.776], ["O", 0.1536, 0.3635, 0.6919], ["B", 0.172, 0.046, 0.8197], ["O", 0.608, 0.6539, 0.7901], ["O", 0.4979, 0.7465, 0.9236], ["O", 0.3747, 0.0055, 0.7549], ["B", 0.0507, 0.6639, 0.6267], ["O", 0.7021, 0.3271, 0.6113], ["B", 0.8764, 0.0189, 0.773], ["B", 0.0066, 0.5809, 0.8581], ["O", 0.0065, 0.6673, 0.6532], ["O", 0.4177, 0.4339, 0.8237], ["O", 0.5876, 0.8008, 0.8319], ["O", 0.9155, 0.9167, 0.6743], ["O", 0.9608, 0.1379, 0.653], ["O", 0.9427, 0.3214, 0.7181], ["O", 0.3606, 0.6827, 0.9655], ["B", 0.7775, 0.1178, 0.8532], ["O", 0.9792, 0.7978, 0.7655], ["O", 0.6582, 0.839, 0.6135], ["O", 0.0721, 0.5813, 0.7176], ["O", 0.6174, 0.4465, 0.7484], ["O", 0.1517, 0.1235, 0.9293], ["B", 0.8813, 0.5602, 0.9522], ["O", 0.9686, 0.5131, 0.9642], ["O", 0.1001, 0.9064, 0.8091], ["O", 0.8254, 0.5193, 0.9257], ["O", 0.8317, 0.4556, 0.7328], ["B", 0.6185, 0.7828, 0.6411], ["B", 0.728, 0.6821, 0.7992], ["O", 0.8712, 0.0309, 0.8018], ["O", 0.2839, 0.7119, 0.8979], ["O", 0.758, 0.9885, 0.7575], ["O", 0.4653, 0.3663, 0.865], ["O", 0.5753, 0.2299, 0.6602], ["O", 0.2799, 0.5698, 0.802], ["O", 0.2935, 0.9049, 0.8703], ["O", 0.5149, 0.8251, 0.8776], ["O", 0.356, 0.1756, 0.966], ["B", 0.3804, 0.0098, 0.89], ["O", 0.5553, 0.8272, 0.6603], ["O", 0.8452, 0.16, 0.6119], ["O", 0.6995, 0.0816, 0.6589], ["O", 0.4863, 0.6016, 0.8638], ["B", 0.9473, 0.0578, 0.6768], ["B", 0.6627, 0.3458, 0.6783], ["B", 0.6169, 0.9424, 0.7648], ["B", 0.6428, 0.1295, 0.8948], ["O", 0.843, 0.65, 0.966], ["O", 0.0987, 0.1176, 0.8261], ["B", 0.4437, 0.092, 0.6657], ["B", 0.9286, 0.1058, 0.6258], ["B", 0.189, 0.6689, 0.7338], ["O", 0.0094, 0.5347, 0.6126], ["O", 0.5231, 0.9053, 0.7427], ["O", 0.1828, 0.3723, 0.6111], ["O", 0.0527, 0.5605, 0.795], ["B", 0.9347, 0.465, 0.8102], ["O", 0.7904, 0.6493, 0.6121], ["O", 0.3232, 0.6356, 0.6118], ["O", 0.5202, 0.1076, 0.8808], ["O", 0.7644, 0.1674, 0.8787], ["O", 0.864, 0.6828, 0.6893], ["O", 0.6521, 0.3332, 0.967], ["O", 0.2771, 0.4999, 0.6533], ["B", 0.9248, 0.8289, 0.6944], ["O", 0.3984, 0.4409, 0.7624], ["O", 0.9169, 0.4847, 0.8381], ["B", 0.24, 0.7619, 0.8747], ["B", 0.6566, 0.6078, 0.624], ["O", 0.4087, 0.2297, 0.7641], ["B", 0.9898, 0.9046, 0.7473], ["O", 0.6147, 0.338, 0.8141], ["Al", 0.4123, 0.5329, 0.7926], ["O", 0.2222, 0.6227, 0.7581], ["O", 0.7903, 0.1519, 0.9646], ["B", 0.301, 0.1869, 0.6439], ["O", 0.6252, 0.8082, 0.9658], ["Al", 0.5081, 0.3419, 0.9508], ["B", 0.4644, 0.1393, 0.7657], ["O", 0.9926, 0.0231, 0.7597], ["B", 0.1844, 0.584, 0.7856], ["O", 0.8271, 0.3489, 0.7957], ["B", 0.2628, 0.5032, 0.6252], ["O", 0.1442, 0.2885, 0.9639], ["O", 0.6666, 0.0553, 0.8337], ["O", 0.651, 0.1169, 0.923], ["O", 0.5272, 0.0325, 0.613], ["O", 0.3343, 0.0127, 0.9155], ["B", 0.4542, 0.4777, 0.8513], ["O", 0.1377, 0.7954, 0.6133], ["O", 0.1695, 0.8746, 0.9643], ["B", 0.9872, 0.8139, 0.794], ["O", 0.5281, 0.5117, 0.6109], ["B", 0.5308, 0.746, 0.8575], ["B", 0.4926, 0.7428, 0.9523], ["B", 0.5724, 0.9624, 0.6645], ["Al", 0.6764, 0.1771, 0.6312], ["B", 0.8867, 0.6018, 0.67], ["O", 0.3151, 0.1112, 0.8235], ["O", 0.9116, 0.135, 0.8472], ["O", 0.9827, 0.031, 0.6117], ["B", 0.4265, 0.7568, 0.9014], ["O", 0.963, 0.1251, 0.7019], ["O", 0.3207, 0.1896, 0.615], ["O", 0.7888, 0.4541, 0.6672], ["B", 0.8272, 0.5292, 0.8976], ["B", 0.0953, 0.151, 0.9521], ["O", 0.2824, 0.8058, 0.725], ["O", 0.9547, 0.5969, 0.8833], ["B", 0.961, 0.0936, 0.8248]]}, "structure_after_r2scan": {"lattice_angstrom": [[9.228, 5.328, 0.0], [-9.228, 5.328, 0.0], [0.0, 0.0, 47.38]], "sites_fractional": [["Si", 0.0012, 0.5053, 0.5782], ["Si", 0.1634, 0.8272, 0.5794], ["Si", 0.9975, 0.0034, 0.5775], ["Si", 0.1708, 0.3398, 0.5772], ["Si", 0.333, 0.6624, 0.5778], ["Si", 0.3317, 0.1689, 0.5806], ["Si", 0.5054, 0.4999, 0.5769], ["Si", 0.6632, 0.8335, 0.5789], ["Si", 0.503, 0.0041, 0.58], ["Si", 0.6739, 0.3321, 0.5787], ["Si", 0.8268, 0.6642, 0.5779], ["Si", 0.8366, 0.1654, 0.5766], ["C", 0.1688, 0.6666, 0.5645], ["C", 0.3311, 0.9997, 0.5679], ["C", 0.1672, 0.169, 0.5656], ["C", 0.3384, 0.5002, 0.564], ["C", 0.4976, 0.8338, 0.5663], ["C", 0.5021, 0.33, 0.5662], ["C", 0.6661, 0.6698, 0.5641], ["C", 0.8303, 0.9975, 0.5643], ["C", 0.6697, 0.1655, 0.5644], ["C", 0.8343, 0.5023, 0.5648], ["C", 0.9984, 0.8338, 0.5667], ["C", 0.0009, 0.3363, 0.5655], ["Si", 0.1672, 0.6669, 0.5251], ["Si", 0.3328, 0.9998, 0.5264], ["Si", 0.1673, 0.1673, 0.5254], ["Si", 0.3345, 0.5001, 0.5247], ["Si", 0.4994, 0.8334, 0.5258], ["Si", 0.5001, 0.332, 0.5258], ["Si", 0.6665, 0.6676, 0.5248], ["Si", 0.8319, 0.9989, 0.5248], ["Si", 0.6672, 0.1662, 0.5251], ["Si", 0.8333, 0.5003, 0.5252], ["Si", 0.9995, 0.8332, 0.5258], ["Si", 0.9998, 0.3341, 0.5252], ["C", 0.1667, 0.5, 0.5121], ["C", 0.3333, 0.8333, 0.5121], ["C", 0.1667, 1.0, 0.5121], ["C", 0.3333, 0.3333, 0.5121], ["C", 0.5, 0.6667, 0.5121], ["C", 0.5, 0.1667, 0.5121], ["C", 0.6667, 0.5, 0.5121], ["C", 0.8333, 0.8333, 0.5121], ["C", 0.6667, 1.0, 0.5121], ["C", 0.8333, 0.3333, 0.5121], ["C", 0.0, 0.6667, 0.5121], ["C", 0.0, 0.1667, 0.5121], ["Si", 0.1667, 0.5, 0.4721], ["Si", 0.3333, 0.8333, 0.4721], ["Si", 0.1667, 1.0, 0.4721], ["Si", 0.3333, 0.3333, 0.4721], ["Si", 0.5, 0.6667, 0.4721], ["Si", 0.5, 0.1667, 0.4721], ["Si", 0.6667, 0.5, 0.4721], ["Si", 0.8333, 0.8333, 0.4721], ["Si", 0.6667, 1.0, 0.4721], ["Si", 0.8333, 0.3333, 0.4721], ["Si", 0.0, 0.6667, 0.4721], ["Si", 0.0, 0.1667, 0.4721], ["C", 0.1667, 0.6667, 0.4588], ["C", 0.3333, 0.0, 0.4588], ["C", 0.1667, 0.1667, 0.4588], ["C", 0.3333, 0.5, 0.4588], ["C", 0.5, 0.8333, 0.4588], ["C", 0.5, 0.3333, 0.4588], ["C", 0.6667, 0.6667, 0.4588], ["C", 0.8333, 0.0, 0.4588], ["C", 0.6667, 0.1667, 0.4588], ["C", 0.8333, 0.5, 0.4588], ["C", 0.0, 0.8333, 0.4588], ["C", 0.0, 0.3333, 0.4588], ["Si", 0.1667, 0.6667, 0.419], ["Si", 0.3333, 0.0, 0.419], ["Si", 0.1667, 0.1667, 0.419], ["Si", 0.3333, 0.5, 0.419], ["Si", 0.5, 0.8333, 0.419], ["Si", 0.5, 0.3333, 0.419], ["Si", 0.6667, 0.6667, 0.419], ["Si", 0.8333, 0.0, 0.419], ["Si", 0.6667, 0.1667, 0.419], ["Si", 0.8333, 0.5, 0.419], ["Si", 0.0, 0.8333, 0.419], ["Si", 0.0, 0.3333, 0.419], ["C", 1.0, 0.5, 0.4058], ["C", 0.1667, 0.8333, 0.4058], ["C", 0.0, 0.0, 0.4058], ["C", 0.1667, 0.3333, 0.4058], ["C", 0.3333, 0.6667, 0.4058], ["C", 0.3333, 0.1667, 0.4058], ["C", 0.5, 0.5, 0.4058], ["C", 0.6667, 0.8333, 0.4058], ["C", 0.5, 1.0, 0.4058], ["C", 0.6667, 0.3333, 0.4058], ["C", 0.8333, 0.6667, 0.4058], ["C", 0.8333, 0.1667, 0.4058], ["Si", 1.0, 0.5, 0.3658], ["Si", 0.1667, 0.8333, 0.3658], ["Si", 0.0, 0.0, 0.3658], ["Si", 0.1667, 0.3333, 0.3658], ["Si", 0.3333, 0.6667, 0.3658], ["Si", 0.3333, 0.1667, 0.3658], ["Si", 0.5, 0.5, 0.3658], ["Si", 0.6667, 0.8333, 0.3658], ["Si", 0.5, 1.0, 0.3658], ["Si", 0.6667, 0.3333, 0.3658], ["Si", 0.8333, 0.6667, 0.3658], ["Si", 0.8333, 0.1667, 0.3658], ["C", 0.1667, 0.6667, 0.3525], ["C", 0.3333, 0.0, 0.3525], ["C", 0.1667, 0.1667, 0.3525], ["C", 0.3333, 0.5, 0.3525], ["C", 0.5, 0.8333, 0.3525], ["C", 0.5, 0.3333, 0.3525], ["C", 0.6667, 0.6667, 0.3525], ["C", 0.8333, 0.0, 0.3525], ["C", 0.6667, 0.1667, 0.3525], ["C", 0.8333, 0.5, 0.3525], ["C", 0.0, 0.8333, 0.3525], ["C", 0.0, 0.3333, 0.3525], ["H", 0.1667, 0.6667, 0.3299], ["H", 0.3333, 0.0, 0.3299], ["H", 0.1667, 0.1667, 0.3299], ["H", 0.3333, 0.5, 0.3299], ["H", 0.5, 0.8333, 0.3299], ["H", 0.5, 0.3333, 0.3299], ["H", 0.6667, 0.6667, 0.3299], ["H", 0.8333, 0.0, 0.3299], ["H", 0.6667, 0.1667, 0.3299], ["H", 0.8333, 0.5, 0.3299], ["H", 0.0, 0.8333, 0.3299], ["H", 0.0, 0.3333, 0.3299], ["Si", 0.9959, 0.5018, 0.9991], ["Si", 0.1678, 0.8411, 0.9978], ["Si", 0.9971, 0.0017, 0.001], ["Si", 0.1628, 0.3254, 0.9983], ["Si", 0.3364, 0.6683, 0.9996], ["Si", 0.338, 0.167, 0.0015], ["Si", 0.4986, 0.4973, 0.9999], ["Si", 0.661, 0.8284, 0.0007], ["Si", 0.5045, 0.002, 0.0009], ["Si", 0.6663, 0.3335, 0.0015], ["Si", 0.8347, 0.6641, 0.0005], ["Si", 0.8254, 0.1632, 0.9995], ["C", 0.1671, 0.6693, 0.0107], ["C", 0.3359, 0.9997, 0.0132], ["C", 0.1683, 0.1653, 0.0137], ["C", 0.3294, 0.4969, 0.0119], ["C", 0.4987, 0.8333, 0.0142], ["C", 0.4998, 0.3337, 0.0146], ["C", 0.6668, 0.6648, 0.0128], ["C", 0.8283, 0.9979, 0.0129], ["C", 0.6664, 0.1679, 0.0146], ["C", 0.833, 0.4991, 0.0145], ["C", 0.9991, 0.8345, 0.0127], ["C", 0.9976, 0.3323, 0.0108], ["Si", 0.1668, 0.6675, 0.052], ["Si", 0.3337, 0.9996, 0.053], ["Si", 0.1675, 0.1667, 0.0532], ["Si", 0.3321, 0.4988, 0.0524], ["Si", 0.4996, 0.8334, 0.0534], ["Si", 0.4999, 0.3334, 0.0536], ["Si", 0.6668, 0.6661, 0.0529], ["Si", 0.8318, 0.9993, 0.053], ["Si", 0.6667, 0.1669, 0.0536], ["Si", 0.8331, 0.4996, 0.0535], ["Si", 0.9999, 0.8335, 0.0528], ["Si", 0.9994, 0.3332, 0.0521], ["C", 0.1667, 0.5, 0.0663], ["C", 0.3333, 0.8333, 0.0663], ["C", 0.1667, 1.0, 0.0663], ["C", 0.3333, 0.3333, 0.0663], ["C", 0.5, 0.6667, 0.0663], ["C", 0.5, 0.1667, 0.0663], ["C", 0.6667, 0.5, 0.0663], ["C", 0.8333, 0.8333, 0.0663], ["C", 0.6667, 1.0, 0.0663], ["C", 0.8333, 0.3333, 0.0663], ["C", 0.0, 0.6667, 0.0663], ["C", 0.0, 0.1667, 0.0663], ["Si", 0.1667, 0.5, 0.1063], ["Si", 0.3333, 0.8333, 0.1063], ["Si", 0.1667, 1.0, 0.1063], ["Si", 0.3333, 0.3333, 0.1063], ["Si", 0.5, 0.6667, 0.1063], ["Si", 0.5, 0.1667, 0.1063], ["Si", 0.6667, 0.5, 0.1063], ["Si", 0.8333, 0.8333, 0.1063], ["Si", 0.6667, 1.0, 0.1063], ["Si", 0.8333, 0.3333, 0.1063], ["Si", 0.0, 0.6667, 0.1063], ["Si", 0.0, 0.1667, 0.1063], ["C", 0.1667, 0.6667, 0.1196], ["C", 0.3333, 0.0, 0.1196], ["C", 0.1667, 0.1667, 0.1196], ["C", 0.3333, 0.5, 0.1196], ["C", 0.5, 0.8333, 0.1196], ["C", 0.5, 0.3333, 0.1196], ["C", 0.6667, 0.6667, 0.1196], ["C", 0.8333, 0.0, 0.1196], ["C", 0.6667, 0.1667, 0.1196], ["C", 0.8333, 0.5, 0.1196], ["C", 0.0, 0.8333, 0.1196], ["C", 0.0, 0.3333, 0.1196], ["Si", 0.1667, 0.6667, 0.1594], ["Si", 0.3333, 0.0, 0.1594], ["Si", 0.1667, 0.1667, 0.1594], ["Si", 0.3333, 0.5, 0.1594], ["Si", 0.5, 0.8333, 0.1594], ["Si", 0.5, 0.3333, 0.1594], ["Si", 0.6667, 0.6667, 0.1594], ["Si", 0.8333, 0.0, 0.1594], ["Si", 0.6667, 0.1667, 0.1594], ["Si", 0.8333, 0.5, 0.1594], ["Si", 0.0, 0.8333, 0.1594], ["Si", 0.0, 0.3333, 0.1594], ["C", 1.0, 0.5, 0.1726], ["C", 0.1667, 0.8333, 0.1726], ["C", 0.0, 0.0, 0.1726], ["C", 0.1667, 0.3333, 0.1726], ["C", 0.3333, 0.6667, 0.1726], ["C", 0.3333, 0.1667, 0.1726], ["C", 0.5, 0.5, 0.1726], ["C", 0.6667, 0.8333, 0.1726], ["C", 0.5, 1.0, 0.1726], ["C", 0.6667, 0.3333, 0.1726], ["C", 0.8333, 0.6667, 0.1726], ["C", 0.8333, 0.1667, 0.1726], ["Si", 1.0, 0.5, 0.2126], ["Si", 0.1667, 0.8333, 0.2126], ["Si", 0.0, 0.0, 0.2126], ["Si", 0.1667, 0.3333, 0.2126], ["Si", 0.3333, 0.6667, 0.2126], ["Si", 0.3333, 0.1667, 0.2126], ["Si", 0.5, 0.5, 0.2126], ["Si", 0.6667, 0.8333, 0.2126], ["Si", 0.5, 1.0, 0.2126], ["Si", 0.6667, 0.3333, 0.2126], ["Si", 0.8333, 0.6667, 0.2126], ["Si", 0.8333, 0.1667, 0.2126], ["C", 0.1667, 0.6667, 0.2259], ["C", 0.3333, 0.0, 0.2259], ["C", 0.1667, 0.1667, 0.2259], ["C", 0.3333, 0.5, 0.2259], ["C", 0.5, 0.8333, 0.2259], ["C", 0.5, 0.3333, 0.2259], ["C", 0.6667, 0.6667, 0.2259], ["C", 0.8333, 0.0, 0.2259], ["C", 0.6667, 0.1667, 0.2259], ["C", 0.8333, 0.5, 0.2259], ["C", 0.0, 0.8333, 0.2259], ["C", 0.0, 0.3333, 0.2259], ["H", 0.1667, 0.6667, 0.2485], ["H", 0.3333, 0.0, 0.2485], ["H", 0.1667, 0.1667, 0.2485], ["H", 0.3333, 0.5, 0.2485], ["H", 0.5, 0.8333, 0.2485], ["H", 0.5, 0.3333, 0.2485], ["H", 0.6667, 0.6667, 0.2485], ["H", 0.8333, 0.0, 0.2485], ["H", 0.6667, 0.1667, 0.2485], ["H", 0.8333, 0.5, 0.2485], ["H", 0.0, 0.8333, 0.2485], ["H", 0.0, 0.3333, 0.2485], ["B", 0.505, 0.3351, 0.7593], ["B", 0.7265, 0.3973, 0.7323], ["Al", 0.2413, 0.0245, 0.9419], ["O", 0.8918, 0.6338, 0.7969], ["B", 0.0333, 0.2525, 0.7044], ["O", 0.4623, 0.9769, 0.6754], ["O", 0.3234, 0.0798, 0.6593], ["O", 0.1641, 0.6288, 0.8558], ["O", 0.0376, 0.8887, 0.7196], ["O", 0.5305, 0.0144, 0.9661], ["O", 0.0003, 0.0274, 0.9671], ["O", 0.6485, 0.3233, 0.7088], ["B", 0.4513, 0.8656, 0.738], ["B", 0.6605, 0.0906, 0.9518], ["B", 0.2319, 0.3634, 0.667], ["Al", 0.4744, 0.2185, 0.8309], ["B", 0.5816, 0.3428, 0.8921], ["O", 0.5153, 0.3368, 0.9154], ["O", 0.6508, 0.6746, 0.6482], ["O", 0.7209, 0.3838, 0.8856], ["B", 0.7087, 0.238, 0.7958], ["O", 0.2559, 0.2544, 0.6591], ["B", 0.9807, 0.4271, 0.7286], ["O", 0.6031, 0.8644, 0.7907], ["B", 0.6254, 0.8642, 0.8189], ["O", 0.4975, 0.4819, 0.9659], ["O", 0.6395, 0.1439, 0.7735], ["O", 0.1509, 0.3548, 0.6901], ["B", 0.1834, 0.9831, 0.8214], ["O", 0.646, 0.606, 0.7919], ["O", 0.513, 0.7303, 0.9238], ["O", 0.4285, 0.9717, 0.7482], ["B", 0.0539, 0.6595, 0.6267], ["O", 0.7018, 0.3253, 0.612], ["B", 0.9214, 0.9804, 0.7754], ["B", 0.0285, 0.5164, 0.8609], ["O", 0.0162, 0.6606, 0.6541], ["O", 0.4491, 0.3806, 0.8248], ["O", 0.5892, 0.7309, 0.8307], ["O", 0.9415, 0.901, 0.6752], ["O", 0.9484, 0.1099, 0.6542], ["O", 0.9552, 0.2914, 0.7216], ["O", 0.3684, 0.6803, 0.9652], ["B", 0.7815, 0.052, 0.8551], ["O", 0.057, 0.7777, 0.7617], ["O", 0.6609, 0.8391, 0.6137], ["O", 0.114, 0.544, 0.7275], ["O", 0.6532, 0.4225, 0.7534], ["O", 0.1591, 0.1227, 0.9297], ["B", 0.8883, 0.5608, 0.9525], ["O", 0.973, 0.5117, 0.9647], ["O", 0.1081, 0.841, 0.8112], ["O", 0.8434, 0.5286, 0.9251], ["O", 0.8685, 0.4468, 0.7362], ["B", 0.6262, 0.7858, 0.6415], ["B", 0.763, 0.6076, 0.7921], ["O", 0.9114, 0.023, 0.8021], ["O", 0.295, 0.6891, 0.8998], ["O", 0.8002, 0.9155, 0.7591], ["O", 0.4952, 0.3097, 0.8656], ["O", 0.5757, 0.2327, 0.6626], ["O", 0.305, 0.5145, 0.8052], ["O", 0.2846, 0.8691, 0.8724], ["O", 0.5096, 0.7584, 0.8753], ["O", 0.3611, 0.1736, 0.9662], ["B", 0.3782, 0.9806, 0.8905], ["O", 0.5716, 0.8366, 0.6613], ["O", 0.8469, 0.1555, 0.6128], ["O", 0.705, 0.0921, 0.6598], ["O", 0.5131, 0.5444, 0.8652], ["B", 0.9616, 0.038, 0.6771], ["B", 0.6771, 0.3372, 0.6807], ["B", 0.6613, 0.8872, 0.7644], ["B", 0.6448, 0.0886, 0.8948], ["O", 0.8462, 0.6475, 0.9662], ["O", 0.1039, 0.0422, 0.8316], ["B", 0.4501, 0.0927, 0.6672], ["B", 0.9252, 0.0937, 0.6262], ["B", 0.2405, 0.6421, 0.7391], ["O", 0.0104, 0.5303, 0.6127], ["O", 0.5797, 0.868, 0.7412], ["O", 0.1833, 0.3692, 0.6114], ["O", 0.0825, 0.513, 0.797], ["B", 0.9641, 0.4126, 0.8118], ["O", 0.7936, 0.6481, 0.6124], ["O", 0.3246, 0.6329, 0.6122], ["O", 0.521, 0.0614, 0.8801], ["O", 0.762, 0.104, 0.8797], ["O", 0.8913, 0.6728, 0.6935], ["O", 0.6578, 0.3334, 0.9672], ["O", 0.2907, 0.4937, 0.6531], ["B", 0.9584, 0.8211, 0.6961], ["O", 0.4217, 0.3913, 0.7666], ["O", 0.9475, 0.4184, 0.8402], ["B", 0.2462, 0.7291, 0.8762], ["B", 0.6605, 0.6084, 0.6241], ["O", 0.4475, 0.1884, 0.7597], ["B", 0.048, 0.8864, 0.7477], ["O", 0.6355, 0.2692, 0.8152], ["Al", 0.4497, 0.4941, 0.7962], ["O", 0.2812, 0.6343, 0.7663], ["O", 0.7924, 0.1482, 0.9651], ["B", 0.3014, 0.1763, 0.6437], ["O", 0.632, 0.8082, 0.9664], ["Al", 0.513, 0.3407, 0.9517], ["B", 0.5089, 0.1024, 0.7608], ["O", 0.0453, 0.9895, 0.7653], ["B", 0.2215, 0.5512, 0.79], ["O", 0.8568, 0.3036, 0.7961], ["B", 0.2683, 0.5, 0.6252], ["O", 0.1481, 0.2875, 0.9641], ["O", 0.6745, 0.9842, 0.8351], ["O", 0.6542, 0.1015, 0.923], ["O", 0.5284, 0.0296, 0.6136], ["O", 0.3366, 0.0101, 0.9142], ["B", 0.4837, 0.4213, 0.8525], ["O", 0.1374, 0.792, 0.6136], ["O", 0.1744, 0.8741, 0.9643], ["B", 0.0314, 0.7576, 0.7899], ["O", 0.5309, 0.5128, 0.6114], ["B", 0.5375, 0.6806, 0.8571], ["B", 0.5013, 0.7362, 0.9526], ["B", 0.5817, 0.9688, 0.6657], ["Al", 0.6804, 0.1745, 0.6304], ["B", 0.9006, 0.5927, 0.6718], ["O", 0.3281, 0.0563, 0.8229], ["O", 0.9171, 0.0689, 0.8507], ["O", 0.9847, 0.0267, 0.6116], ["B", 0.4343, 0.7197, 0.9011], ["O", 0.9869, 0.1078, 0.7022], ["O", 0.3213, 0.1834, 0.615], ["O", 0.7982, 0.4481, 0.6686], ["B", 0.8479, 0.4708, 0.9003], ["B", 0.101, 0.1505, 0.9523], ["O", 0.3394, 0.755, 0.7235], ["O", 0.9759, 0.509, 0.8874], ["B", 0.9785, 0.044, 0.8278]]}, "definitions": "The barrier for holes is the channel's valence edge less the insulator's, and that for electrons is the insulator's conduction edge less the channel's. By our own rule, the glass's valence edge passes over one filled level for every 20 anions, which in oxides usually puts it 0.2 to 0.7 eV under the highest, and with nitrogen can put it further. Its conduction edge passes over up to as many empty levels that are spread over fewer than ten atoms.", "run_times": ["r²SCAN and HSE06 on the channel's crystal (8 atoms): 8 s on 16 vCPUs (Intel Xeon).", "melt, quench and vibrations of the glass with PET-MAD, 6 runs (130 atoms): 1,109 to 1,446 s each on 4 vCPUs (Intel Xeon).", "r²SCAN relaxation of the glass in the DFT code, 6 runs (130 atoms): 233 to 2,054 s each on 16 vCPUs (AMD EPYC, Intel Xeon).", "levels of the glass in the DFT code, once with HSE06 and twice with dielectric-dependent PBE0, 6 runs (130 atoms): 219 to 491 s each on 16 vCPUs (AMD EPYC, Intel Xeon).", "melt and quench of the insulator on the channel with PET-MAD, 10 runs (305 atoms): 777 to 4,238 s each on 16 vCPUs (AMD EPYC, Intel Xeon).", "r²SCAN relaxation of the stack in the DFT code, 10 runs (401 atoms): 244 to 392 s each on 16 vCPUs (AMD EPYC, Intel Xeon)."]}